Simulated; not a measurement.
{"formula": "K2CoF5", "space_group": "Pmmm", "property": "electric field gradients and quadrupole couplings", "method": {"name": "r²SCAN+U (U = 2.3 eV on Co)", "program": "dft", "known_error": "In our tests on 74 crystals, none a known magnet or with a U, 83 quadrupole couplings lay typically 10% from the measured ones, but small ones can be far off, and in four salts with nearly degenerate d orbitals Fe's Mössbauer splittings were mostly 1.6 to 3 times too large."}, "notes": ["The gradients are for atoms at rest. Vzz is the tensor's principal value of largest size. A coupling is the size of eQVzz/h, for the isotope's tabulated quadrupole moment Q (Stone, IAEA, INDC(NDS)-0833, 2021). A site's number counts its element's sites in the structure's order.", "The gradients are those of the magnetic state, whose order, uneven filling of the orbitals or slight distortion can give a site a gradient or an asymmetry that the structure's symmetry forbids. Where it makes a site's atoms differ, the largest is given. An NQR line leaves out the hyperfine field of that order, which would split it.", "The remaining notes are on the crystal's structure and ground state.", "In our tests on five chlorides and bromides, the gap in r²SCAN with a U was up to 1.5 eV too narrow. We have tested no fluoride, whose gap may be several eV too narrow.", "r²SCAN+U can choose the wrong magnetic order, or give one to a crystal that really has none.", "With a U, an order of the d orbitals can distort a crystal far more than it really does."], "caution": "Some of these results are doubtful; see the notes after them.", "structure": {"cell": {"a": 3.887, "b": 5.837, "c": 5.928}, "sites": [["K", "1a", 0, 0, 0], ["K", "1g", 0, 0.5, 0.5], ["Co", "1d", 0.5, 0, 0.5], ["F", "1c", 0, 0, 0.5], ["F", "4v", 0.5, 0.2252, 0.2717]], "relaxed_in": "r²SCAN+U (U = 2.3 eV on Co)", "starting_structure": "a calculated one, made by putting other elements into a structure from the Materials Project or the Crystallography Open Database and relaxing it with the learned potential PET-OMat"}, "values": {"sites": {"K1": {"Vzz_1e21_V_per_m2": 1.34, "asymmetry": 0.87, "isotope": "39K", "quadrupole_coupling_size_MHz": 1.95, "highest_NQR_line_MHz": 1.09}, "K2": {"Vzz_1e21_V_per_m2": 1.31, "asymmetry": 0.53, "isotope": "39K", "quadrupole_coupling_size_MHz": 1.91, "highest_NQR_line_MHz": 0.997}, "Co": {"Vzz_1e21_V_per_m2": 20.5, "asymmetry": 0.55, "Vzz_axis": "along c", "isotope": "59Co", "quadrupole_coupling_size_MHz": 208, "highest_NQR_line_MHz": 43.2}, "F1": {"Vzz_1e21_V_per_m2": 12.1, "asymmetry": 0.24}, "F2": {"Vzz_1e21_V_per_m2": 7.12, "asymmetry": 0.02}}}, "ground_state": {"method": "r²SCAN+U", "program": "dft", "energy_above_hull_meV_per_atom": 27, "magnetic_order": "antiferromagnetic"}, "notes_on_the_results": {"notes": ["By Löwdin's projections, Co's d orbitals hold 6.73 electrons, and dxy + dx²−y² − (dxz + dyz)/2 − dz² is +0.76, with z along the axis of Vzz. These counts move charge from anions to cations, so they compare only between sites with like neighbours, and to about 0.03 electron. A positive imbalance makes Vzz more positive, but uneven p orbitals, which aren't counted, often outweigh it.", "Where the asymmetry is near 1, Vzz's sign and axis say little.", "The remaining notes are on the crystal's structure and ground state.", "The crystal's structure is within 0.1 Å of space group P4/mmm.", "The crystal's relaxation began in space group P4/mmm with 8 atoms in the primitive cell, and didn't keep that symmetry.", "The crystal lies 27 meV per atom above another structure of this formula, one built by analogy with a form of K₂FeF₅, in space group C2/m.", "The electrons with a U may settle in several states, and this is the lowest that a search found in this cell."]}, "run_times": {"this_property": ["r²SCAN+U single point with electric field gradients (16 atoms, 192 k-points, spin-polarised): 15 s on 16 vCPUs (Intel Xeon).", "r²SCAN+U single point (16 atoms, 192 k-points, spin-polarised): 38 s on 16 vCPUs (Intel Xeon).", "Together these used 14 vCPU-minutes."]}}